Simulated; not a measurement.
{"formula": "BiMnNbO5", "space_group": "P-1", "property": "magnetic ground state among collinear orders", "method": {"name": "r²SCAN+U (U = 1.7 eV on Mn)", "program": "dft", "known_error": "On oxides and halides with a U in our tests, it told rightly whether a magnet has a net moment or is an antiferromagnet in 158 of 184, missed measured ordered moments by 0.3 μB on average, and gave an order to 10 of 11 that really have none. Its competing phases and elements may have used any of our builds. Put on one zero, their energies agreed within 0.13 meV per atom in nine of ten, but about one magnetic run in fifty ended in another state."}, "notes": ["The moments are spins alone, and a site's is that within a sphere whose radius is about 0.4 of its atom's shortest bond.", "A label such as O3 counts that element's sites, in the structure's order.", "The values with spin–orbit coupling rest on a further run, with no atom moved and the spins started along c. All the others leave it out.", "In our tests on oxides, the gap in r²SCAN with a U missed measured ones by 0.5 eV on average, and was about as often too wide as too narrow.", "With spin–orbit coupling a gap in r²SCAN+U is usually too narrow, so it needn't be nearer the real one than the gap without."], "caution": "Some of these results are doubtful; see the notes after them.", "structure": {"cell": {"a": 5.435, "b": 7.114, "c": 7.24, "alpha": 109.85, "beta": 107.92, "gamma": 95.36}, "sites": [["Bi", "2i", 0.0909, 0.2492, 0.0295], ["Mn", "2i", 0.3318, 0.8707, 0.7385], ["Nb", "2i", 0.3417, 0.3147, 0.6091], ["O", "2i", 0.0778, 0.2827, 0.3559], ["O", "2i", 0.2242, 0.1565, 0.7384], ["O", "2i", 0.2623, 0.0009, 0.0511], ["O", "2i", 0.3693, 0.7613, 0.4403], ["O", "2i", 0.4546, 0.5925, 0.7894]], "relaxed_in": "r²SCAN+U (U = 1.7 eV on Mn)", "starting_structure": "a calculated one from the Open Quantum Materials Database"}, "values": {"magnetic_order": "antiferromagnetic", "kind_of_order_is_decided_in_this_method": true, "net_moment_μB_per_formula_unit": 0.0, "site_moments_μB": {"Mn": [4.19, -4.19], "O3": [0.03, -0.03]}, "with_spin_orbit": {"sizes_of_spin_moments_μB": {"Mn": 4.19}}, "without_it_on_the_same_k_points": {"sizes_of_spin_moments_μB": {"Mn": 4.19}}, "list_of_orders": [{"order": "the ground state's order (spins opposed in none of the Mn–Mn pairs at 3.38 Å, half at 5.12 Å, all at 5.40 Å and all at 7.11 Å)", "energy_meV_per_magnetic_atom": -3.7}, {"order": "spins opposed in none of the Mn–Mn pairs at 3.38 Å, half at 5.12 Å, none at 5.40 Å and none at 7.11 Å", "energy_meV_per_magnetic_atom": -3.6}, {"order": "spins opposed in none of the Mn–Mn pairs at 3.38 Å, half at 5.12 Å, all at 5.40 Å and none at 7.11 Å", "energy_meV_per_magnetic_atom": -3.0}, {"order": "spins opposed in none of the Mn–Mn pairs at 3.38 Å, half at 5.12 Å, none at 5.40 Å and all at 7.11 Å", "energy_meV_per_magnetic_atom": -3.0}, {"order": "spins opposed in all of the Mn–Mn pairs at 3.38 Å, all at 5.12 Å, all at 5.40 Å and none at 7.11 Å", "energy_meV_per_magnetic_atom": -1.8}, {"order": "parallel spins", "energy_meV_per_magnetic_atom": 0}]}, "ground_state": {"method": "r²SCAN+U", "program": "dft", "energy_above_hull_meV_per_atom": 48}, "notes_on_the_results": {"notes": ["By their coarse meshes of k-points, the list's energies can be several meV off.", "Spins are parallel out to 3.38 Å, and opposed in half of the Mn–Mn pairs at 5.12 Å and in all at 5.40 Å. The spins form alternating (1 1 −1) layers, 4.1 Å apart.", "This is the lowest state found from 16 collinear starts. The list's distances and energies, per Mn, are from rougher runs with fewer k-points, on the structure relaxed from parallel spins. With the full k-points, and relaxed only where that promised a gain, this state lies 3.7 meV per Mn below parallel spins. Relaxing this order promised next to no gain, so its structure is the one to which the parallel start relaxed. The list leaves out further states, from −2.0 up.", "The ground state's band edges weren't searched for again with spin–orbit coupling, so its gap with that may be too wide."]}}